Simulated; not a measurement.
{"formula": "PdSeO4", "space_group": "C2/c", "property": "orbital make-up of the electronic states", "method": {"name": "r²SCAN, with Löwdin's projections of the states", "program": "our DFT code", "known_error": "In our tests on 61 crystals, our DFT code and VASP agreed within 0.05 eV on a centre and 1 point on a share nine times in ten, but another choice of orbitals often changes a share by 10 to 60% of itself, and typically moves a centre by 0.1 eV, or by 0.3 for an early metal's d and 0.7 for a metal's p."}, "notes": ["Our DFT code projects the states on free atoms' orbitals, made orthogonal by Löwdin's method, and our own script averages over energy, so counts and shares are approximate.", "A shell's centre is the mean energy of the middle 80% of its filled states, over all its element's atoms, and its marks are the means around their 10% and 90% points. Its count includes its share of the bonds, so a formally empty shell has one too.", "What a shell has below the lowest energy that is counted, as in the 2s bands of N, O and F, is left out, so its count can be short.", "Energies are from the valence-band top, and states are counted down to −12 eV. A shell may have gaps between its marks, so its centre is a mean and needn't be a level. Weight in a distant band can pull a mark far out, and the centre too.", "The shares of the highest filled and the lowest empty state are means over any states that are degenerate with them. Those within 0.3 eV can differ, since a flatter band nearby can outweigh that state.", "The rest of the states lies in shells that aren't named, such as most elements' outer s, or in no orbital, as between the atoms. Most metals' empty p shells aren't projected on, so their neighbours' counts and shares take in part of that weight.", "These states are calculated without spin–orbit coupling, which would split Se 4p.", "The remaining notes are on the crystal's structure and ground state.", "In our tests on compounds of Rh, Ir, Pd, Pt or Au with oxygen or a halogen, the gap in r²SCAN was typically 30 to 50% narrower than HSE06's, which may itself be too wide."], "caution": "The crystal's structure or ground state is in some doubt; see the notes after the results.", "values": {"filled_shells": {"Pd 4d": {"electrons_per_atom": 8.5, "centre_eV": -1.43, "lower_mark_eV": -5.3, "upper_mark_eV": -0.2}, "Se 4p": {"electrons_per_atom": 1.4, "centre_eV": -7.06, "lower_mark_eV": -7.9, "upper_mark_eV": -3.4}, "O 2p": {"electrons_per_atom": 4.8, "centre_eV": -4.14, "lower_mark_eV": -7.8, "upper_mark_eV": -1.7}}, "shares_within_0.3_eV_of_the_valence_band_top_percent": {"Pd 4d": 72, "O 2p": 21, "the rest": 7}, "shares_within_0.3_eV_of_the_conduction_band_bottom_percent": {"Pd 4d": 52, "O 2p": 34, "Se 4p": 3, "the rest": 12}, "shares_of_the_highest_filled_state_percent": {"Pd 4d": 70, "O 2p": 18, "the rest": 12}, "shares_of_the_lowest_empty_state_percent": {"Pd 4d": 52, "O 2p": 31, "Se 4p": 5, "the rest": 12}}, "structure": {"cell": {"a": 7.961, "b": 5.883, "c": 7.925, "beta": 96.81}, "sites": [["Pd", "4c", 0.25, 0.25, 0], ["Se", "4e", 0, 0.0712, 0.25], ["O", "8f", 0.0186, 0.2311, 0.0799], ["O", "8f", 0.1766, 0.0809, 0.7827]], "relaxed_in": "r²SCAN", "starting_structure": "a calculated one from the Materials Project"}, "ground_state": {"method": "r²SCAN", "program": "our DFT code", "energy_above_hull_meV_per_atom": 77, "magnetic_order": "none"}, "notes_on_the_results": {"notes": ["The remaining notes are on the crystal's structure and ground state.", "Learned potentials relaxed some other structures of this formula and put them higher, and DFT didn't calculate them, so one may still be lower."]}, "run_times": {"this_property": ["Our DFT code, r²SCAN single point with density of states (12 atoms, 144 k-points, 1,008-point k-mesh for the density of states): 27 s on 16 vCPUs (AMD EPYC)."]}}